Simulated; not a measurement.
{"formula": "CrPt12Sn3", "space_group": "P4/mmm", "property": "magnetic ground state among collinear orders", "method": {"name": "r²SCAN", "program": "dft", "known_error": "On metals of V to Ni other than oxides and halides in our tests, it told rightly whether a magnet has a net moment or is an antiferromagnet in 82 of 96, made strong magnets' net moments 14% too large on average, and gave moments to 13 of 22 that have no magnetic order. Its competing phases and elements may have used any of our builds. Put on one zero, their energies agreed within 0.13 meV per atom in nine of ten, but about one magnetic run in fifty ended in another state."}, "notes": ["The moments are spins alone, and a site's is that within a sphere whose radius is about 0.4 of its atom's shortest bond.", "The values with spin–orbit coupling rest on a further run, with no atom moved and the spins started along c. All the others leave it out.", "The polarisation is averaged over about 0.1 eV.", "Moments that are too large can reverse the polarisation's sign, as they do in iron.", "r²SCAN puts the magnetic metals Cr, Fe and Co too low in energy beside many of their compounds, so one that has been made can seem unstable, most of all where that element is among its competing phases.", "In our tests r²SCAN made most magnetic metals' net moments too large, a few by over half. A weak moment can be several times too large, and even a large one may not be real."], "caution": "Some of these results are doubtful; see the notes after them.", "values": {"magnetic_order": "ferromagnetic", "kind_of_order_is_decided_in_this_method": false, "net_moment_μB_per_formula_unit": 3.25, "magnetisation_T": 0.15, "site_moments_μB": {"Cr": 3.21}, "spin_polarisation_at_fermi_level_percent": 51, "with_spin_orbit": {"sizes_of_spin_moments_μB": {"Cr": 3.21}, "net_spin_moment_μB_per_formula_unit": 3.27}, "without_it_on_the_same_k_points": {"sizes_of_spin_moments_μB": {"Cr": 3.21}, "net_spin_moment_μB_per_formula_unit": 3.23}, "list_of_orders": [{"order": "spins opposed in none of the Cr–Cr pairs at 3.99 Å and all at 16.00 Å", "energy_meV_per_magnetic_atom": -0.6}, {"order": "parallel spins", "energy_meV_per_magnetic_atom": 0}, {"order": "spins opposed in 1/4 of the Cr–Cr pairs at 3.99 Å and none at 16.00 Å", "energy_meV_per_magnetic_atom": 32}, {"order": "spins opposed in all of the Cr–Cr pairs at 3.99 Å and none at 16.00 Å", "energy_meV_per_magnetic_atom": 62}]}, "structure": {"cell": {"a": 3.993, "c": 16.002}, "sites": [["Cr", "1a", 0, 0, 0], ["Pt", "1c", 0.5, 0.5, 0], ["Pt", "1d", 0.5, 0.5, 0.5], ["Pt", "2h", 0.5, 0.5, 0.2472], ["Pt", "4i", 0, 0.5, 0.1189], ["Pt", "4i", 0, 0.5, 0.373], ["Sn", "1b", 0, 0, 0.5], ["Sn", "2g", 0, 0, 0.2438]], "relaxed_in": "r²SCAN", "starting_structure": "a calculated one from the Alexandria database"}, "ground_state": {"method": "r²SCAN", "program": "dft", "energy_above_hull_meV_per_atom": 16}, "notes_on_the_results": {"notes": ["By their coarse meshes of k-points, the list's energies can be several meV off.", "The magnetic order is undecided, since the lowest states are too close to rank with confidence. One of them has opposed spins and no net moment, and the values are for another.", "No state is clearly lower than this one, of those found from seven collinear starts. The list's distances and energies, per Cr, are from rougher runs with fewer k-points, on the structure relaxed from parallel spins. With the full k-points, and relaxed only where that promised a gain, the best other state lies 0.2 meV per Cr lower. That is so slight that parallel spins are shown by convention. The list leaves out further states, from +64 up."]}}